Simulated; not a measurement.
{"formula": "La2Os2Cl", "space_group": "P6_3/mmc", "property": "orbital make-up of the electronic states", "method": {"name": "r²SCAN+rVV10, with Löwdin's projections of the states", "program": "our DFT code", "known_error": "In our tests on 61 crystals, our DFT code and VASP agreed within 0.05 eV on a centre and 1 point on a share nine times in ten, but another choice of orbitals often changes a share by 10 to 60% of itself, and typically moves a centre by 0.1 eV, or by 0.3 for an early metal's d and 0.7 for a metal's p."}, "notes": ["Our DFT code projects the states on free atoms' orbitals, made orthogonal by Löwdin's method, and our own script averages over energy, so counts and shares are approximate.", "A shell's centre is the mean energy of the middle 80% of its filled states, over all its element's atoms, and its marks are the means around their 10% and 90% points. Its count includes its share of the bonds, so a formally empty shell has one too.", "Energies are from the Fermi level, and states are counted down to −12 eV, or −17 for La 5d and Cl 3p. A shell may have gaps between its marks, so its centre is a mean and needn't be a level. Weight in a distant band can pull a mark far out, and the centre too.", "Densities of states are of both spins, and are converged to about 5%, except beside narrow peaks and in dips. Those at the Fermi level are averaged over about 0.1 eV, so beside a steep edge they take in its tail.", "The rest of the states lies in shells that aren't named, such as most elements' outer s, or in no orbital, as between the atoms. Most metals' empty p shells aren't projected on, so their neighbours' counts and shares take in part of that weight.", "The d shell of La is wide enough to take in part of the neighbours' states, so its weight in the filled states and at the Fermi level can be too high.", "The f shell of La is empty in the free atom, so its count is mixed in from other states, and its weight in the filled states and at the Fermi level depends much on the projection.", "These states are calculated without spin–orbit coupling, which would split Os 5d."], "structure": {"cell": {"a": 4.226, "c": 16.741}, "sites": [["La", "4e", 0, 0, 0.1196], ["Os", "4f", "1/3", "2/3", 0.513], ["Cl", "2c", "1/3", "2/3", 0.25]], "relaxed_in": "r²SCAN+rVV10", "starting_structure": "a calculated one, made by putting other elements into a structure from the Materials Project or the Crystallography Open Database and relaxing it with the learned potential PET-OMat"}, "values": {"filled_shells": {"La 5d": {"electrons_per_atom": 2.0, "centre_eV": -2.72, "lower_mark_eV": -6.2, "upper_mark_eV": -0.5}, "La 4f": {"electrons_per_atom": 0.2, "centre_eV": -2.27, "lower_mark_eV": -5.2, "upper_mark_eV": -0.3}, "Os 5d": {"electrons_per_atom": 6.8, "centre_eV": -3.22, "lower_mark_eV": -4.9, "upper_mark_eV": -0.9}, "Cl 3p": {"electrons_per_atom": 5.4, "centre_eV": -6.51, "lower_mark_eV": -6.9, "upper_mark_eV": -5.9}}, "states_at_the_fermi_level_per_eV_per_atom": 0.6, "mean_states_per_eV_per_atom_in_ranges_from_the_fermi_level": {"−1.5 to 0 eV": 0.54, "−0.3 to 0 eV": 0.47, "0 to 0.3 eV": 1.0, "0 to 1.5 eV": 1.03}, "shares_at_the_fermi_level_percent": {"Os 5d": 56, "La 5d": 33, "La 4f": 5, "Cl 3p": 1, "the rest": 5}, "states_at_the_fermi_level_per_eV_per_atom_of_its_element": {"La 5d": 0.49, "La 4f": 0.082, "Os 5d": 0.83, "Cl 3p": 0.018}}, "ground_state": {"method": "r²SCAN+rVV10", "program": "our DFT code", "energy_above_hull_meV_per_atom": 0, "magnetic_order": "none"}, "notes_on_the_results": {"notes": ["Within 1.5 eV of the Fermi level the density of states, per eV and atom and averaged over about 0.1 eV, is highest (1.43) at +0.90 eV. Within 1.5 eV of the Fermi level it is lowest (0.31) at the lower end of that range."]}, "run_times": {"this_property": ["Our DFT code, r²SCAN+rVV10 single point with density of states (10 atoms, 300 k-points, 1,296-point k-mesh for the density of states): 19 s on 16 vCPUs (Intel Xeon)."]}}